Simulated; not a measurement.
{"formula": "C36H38N4O2", "space_group": "C2", "property": "band gap", "method": {"name": "HSE06, without phonons or spin–orbit coupling, but for the values that name the coupling", "program": "dft", "known_error": ""}, "notes": ["Coordinates of k are in the reciprocal axes of the conventional cell."], "structure": {"cell": {"a": 16.207, "b": 9.35, "c": 10.056, "beta": 110.35}, "sites": [["C", "4c", 0.0127, 0, 0.2567], ["C", "4c", 0.0247, 0.1474, 0.2806], ["C", "4c", 0.0487, 0.5756, 0.0214], ["C", "4c", 0.0518, 0.9252, 0.6983], ["C", "4c", 0.0612, 0.9267, 0.1834], ["C", "4c", 0.0802, 0.2245, 0.2296], ["C", "4c", 0.0942, 0.471, 0.9764], ["C", "4c", 0.0967, 0.6885, 0.1072], ["C", "4c", 0.104, 0.5023, 0.6234], ["C", "4c", 0.1147, 0.008, 0.1282], ["C", "4c", 0.1205, 0.6407, 0.5564], ["C", "4c", 0.1231, 0.1538, 0.1499], ["C", "4c", 0.1435, 0.7634, 0.664], ["C", "4c", 0.1568, 0.9083, 0.6012], ["C", "4c", 0.185, 0.4791, 0.01], ["C", "4c", 0.1878, 0.6962, 0.1405], ["C", "4c", 0.1936, 0.6181, 0.4959], ["C", "4c", 0.2314, 0.5931, 0.0904], ["H", "4c", 0.0114, 0.2001, 0.6608], ["H", "4c", -0.0022, 0.7425, 0.1858], ["H", "4c", 0.0499, 0.5129, 0.6636], ["H", "4c", 0.0576, 0.3832, 0.9125], ["H", "4c", 0.0605, 0.672, 0.4696], ["H", "4c", 0.0888, 0.3387, 0.248], ["H", "4c", 0.0892, 0.4146, 0.5468], ["H", "4c", 0.1402, 0.9057, 0.4863], ["H", "4c", 0.1472, 0.9556, 0.064], ["H", "4c", 0.1629, 0.4732, 0.713], ["H", "4c", 0.1632, 0.2138, 0.1032], ["H", "4c", 0.1733, 0.5379, 0.4119], ["H", "4c", 0.2025, 0.7324, 0.7528], ["H", "4c", 0.2096, 0.7153, 0.4496], ["H", "4c", 0.2224, 0.9528, 0.6511], ["H", "4c", 0.1978, 0.1001, 0.8812], ["H", "4c", 0.2192, 0.3967, 0.9735], ["H", "4c", 0.2248, 0.7801, 0.2102], ["H", "4c", 0.2538, 0.5805, 0.578], ["O", "4c", 0.0952, 0.0044, 0.6308], ["N", "4c", 0.0506, 0.7824, 0.1632], ["N", "4c", 0.0733, 0.7927, 0.7207]], "relaxed_in": "r²SCAN+rVV10", "starting_structure": "a measured one from the Crystallography Open Database"}, "values": {"band_gap_eV": 3.42, "gap_type": "indirect, but nearly direct", "valence_top_at": "zone-boundary point k = (0.5, 0.5, −0.5)", "conduction_bottom_at": "zone-boundary point k = (1, 0, −0.5)", "least_direct_gap_eV": 3.44, "least_direct_gap_at": "zone-boundary point k = (1, 0, −0.5)", "band_gap_with_spin_orbit_eV": 3.42}, "ground_state": {"method": "r²SCAN+rVV10", "program": "dft", "energy_above_hull_meV_per_atom": 158, "band_gap_eV": 2.74, "magnetic_order": "none"}, "notes_on_the_results": {"notes": ["Spin–orbit coupling doesn't change the gap in r²SCAN on this structure, and so is taken not to change HSE06's.", "The remaining notes are on the crystal's structure and ground state.", "Its volume ends 7% smaller than in the measured structure from which it began. The calculation leaves out thermal and zero-point expansion."]}, "run_times": {"this_property": ["HSE06 single point with band energies (80 atoms, 18 k-points, bands at 4 k-points): 58 s on 32 vCPUs (Intel Xeon).", "r²SCAN single point, 2 runs (80 atoms): 13 s (18 k-points) and 43 s (60 k-points) on 16 vCPUs (Intel Xeon).", "r²SCAN single point with band energies, 2 runs (80 atoms, 18 k-points): 26 s (bands at 45 k-points) and 37 s (bands at 33 k-points) on 16 vCPUs (AMD EPYC).", "r²SCAN+SOC single point with band energies (80 atoms, 18 k-points, with a search for the band edges over many further k-points): 3.5 min on 16 vCPUs (Intel Xeon).", "Together these used 2.0 vCPU-hours.", "Of these, the runs added for a study of the band edges with spin–orbit coupling (methods run: r²SCAN, r²SCAN+SOC) used 88 vCPU-minutes.", "A calculation may also rest on runs that weren't added for it."]}}